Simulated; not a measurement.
{"material": "amorphous Tm₀.₈Ta₀.₂O₁.₇ on 4H-SiC", "family": "amorphous insulators on GaN and silicon carbide", "design": {"channel": "4H-SiC", "host": "Tm", "guest": "Ta", "share": 0.2, "nitrogen": 0}, "what": "one cell of amorphous Tm₀.₈Ta₀.₂O₁.₇", "formula": "Ta7Tm29O61", "method": "Quenched from the melt with the learned potential PET-MAD, which also gave the vibrations, and relaxed with its cell in r²SCAN (our DFT code). The gap with vibrations is from one snapshot, so its difference from the gap at rest is noisy. A gap is at Γ. It passes over one filled level for every 20 anions, and up to as many empty ones that are spread over fewer than ten atoms. The optical permittivity is from r²SCAN in VASP.", "check_against_measurements": {"summary": "Barriers for holes were compared with 18 photoemission values from three groups, mostly of simple oxides on GaN. A change of insulator within one group's values was 0.63 eV off, against 1.03 eV for predicting no change, but among the metal oxides alone it was hardly better than predicting no change. Barriers for electrons failed the same check (1.6 eV off, no better than no change), and oxynitrides, the interface's own dipole and the other properties are unchecked.", "properties": {"barrier for holes": {"bar": "missed, with an error in a change of 0.63 eV, where 0.5 was allowed and predicting no change gives 1.03", "least_change_taken_as_resolved": "0.65 eV"}}, "failed": {"barrier for electrons": "an error in a change of 1.63 eV, against a bar of 0.50 and 1.60 for predicting no change"}}, "known_limit": "Against 12 measured cases on GaN and SiC, ten of this method's conduction edges were within about 0.8 eV, as often high as low. MgO's was about 3 eV too low, and that of an oxide of Al and Ti 1.5 eV too high. So a change in the barrier for electrons between insulators was no better than predicting none. Where our DFT code holds a lanthanide's 4f shell in the core, it uses pslibrary's PAW files with an added f projector. That projector was set by agreement with VASP, so a repeat in VASP isn't wholly independent.", "caveats": ["The learned potential treated Tm as Lu. DFT has Tm with its 4f shell in the core, so the edges leave out any 4f levels.", "By our own rule, a cell is partly crystallised if its cations' strongest Bragg peak is over half a perfect crystal's. Glassy ones have 0.15 to 0.4 of it, and some lie between.", "The hybrid's gaps of these glasses can miss those of real films by about 2 eV either way. Silica's is 9.9 eV against a measured 8.9 (Afanas'ev and Stesmans, 2000), and MgO's barriers on GaN are 2.3 eV for holes and 0.1 for electrons, against a measured 1.2 and 2.8 (Supardan and colleagues, 2019)."], "quench_ps": 14.1, "partly_crystallised": false, "density_g_cm3": 9.146, "optical_permittivity_zz": 4.093, "gap_ev": {"r2scan": 4.093, "hse06": 5.165, "dielectric_dependent_pbe0": 5.861, "dielectric_dependent_pbe0_with_vibrations": 5.67}, "cations": {"Ta": {"anions_around": 5.857, "median_bond_angstrom": 1.978}, "Tm": {"anions_around": 6.724, "median_bond_angstrom": 2.252}}, "largest_force_left_ev_angstrom": 0.042, "structure_from_learned_potential": {"lattice_angstrom": [[10.942, 0.0, 0.0], [0.0, 10.942, 0.0], [0.0, 0.0, 10.942]], "sites_fractional": [["Ta", 0.7773, 0.2144, 0.2802], ["O", 0.6666, 0.0707, 0.3178], ["O", 0.2386, 0.7402, 0.1171], ["Tm", 0.5494, 0.1674, 0.4725], ["Tm", 0.3572, 0.889, 0.0446], ["Tm", 0.6219, 0.0017, 0.778], ["Tm", 0.3891, 0.3577, 0.751], ["Tm", 0.6952, 0.4521, 0.9753], ["O", 0.8809, 0.4157, 0.0242], ["O", 0.5881, 0.8095, 0.4214], ["O", 0.4483, 0.0058, 0.3912], ["Tm", 0.0742, 0.3066, 0.6828], ["O", 0.5012, 0.3351, 0.5778], ["O", 0.2528, 0.3614, 0.5922], ["O", 0.492, 0.0217, 0.1448], ["Tm", 0.4664, 0.3735, 0.2081], ["Tm", 0.8237, 0.7703, 0.8176], ["O", 0.1849, 0.1325, 0.715], ["Ta", 0.1273, 0.8232, 0.4962], ["Tm", 0.0132, 0.5114, 0.9072], ["O", 0.8298, 0.886, 0.4413], ["O", 0.0605, 0.8116, 0.3416], ["O", 0.2878, 0.8002, 0.4124], ["O", 0.0451, 0.1339, 0.0095], ["Tm", 0.6048, 0.7224, 0.0427], ["Ta", 0.7099, 0.8415, 0.5532], ["O", 0.4725, 0.7935, 0.1981], ["O", 0.7049, 0.4779, 0.5901], ["Tm", 0.2904, 0.5977, 0.9878], ["Ta", 0.6699, 0.3278, 0.6875], ["Ta", 0.569, 0.9244, 0.275], ["O", 0.4586, 0.999, 0.899], ["O", 0.7067, 0.8566, 0.1815], ["O", 0.2491, 0.8105, 0.6418], ["Tm", 0.3249, 0.1009, 0.2659], ["Tm", 0.1945, 0.6266, 0.7049], ["O", 0.5665, 0.2047, 0.7668], ["Tm", 0.8927, 0.2277, 0.9281], ["O", 0.5642, 0.8036, 0.6698], ["O", 0.0004, 0.3652, 0.5079], ["Tm", 0.3324, 0.6612, 0.2732], ["O", 0.8024, 0.9239, 0.6966], ["O", 0.7046, 0.6259, 0.8802], ["O", 0.383, 0.5269, 0.1376], ["O", 0.1342, 0.4798, 0.0552], ["Tm", 0.6907, 0.503, 0.3307], ["Tm", 0.5947, 0.6083, 0.7044], ["O", 0.9534, 0.6673, 0.1126], ["O", 0.7891, 0.3559, 0.807], ["O", 0.7311, 0.2261, 0.5615], ["O", 0.22, 0.9466, 0.8789], ["O", 0.9027, 0.143, 0.3704], ["Tm", 0.0701, 0.8092, 0.0452], ["O", 0.2471, 0.5033, 0.3857], ["Tm", 0.8649, 0.0709, 0.5535], ["Tm", 0.8841, 0.7769, 0.2754], ["O", 0.716, 0.1065, 0.925], ["O", 0.276, 0.4896, 0.8263], ["O", 0.0609, 0.3268, 0.8736], ["O", 0.0847, 0.302, 0.2108], ["O", 0.1168, 0.6837, 0.8813], ["O", 0.8315, 0.1584, 0.1301], ["O", 0.6631, 0.5617, 0.1459], ["O", 0.4369, 0.7265, 0.9507], ["O", 0.0232, 0.5081, 0.7133], ["Tm", 0.515, 0.1671, 0.9951], ["O", 0.1641, 0.1212, 0.3654], ["Tm", 0.0468, 0.9973, 0.7745], ["Ta", 0.3811, 0.4457, 0.4842], ["O", 0.3415, 0.2145, 0.8824], ["Tm", 0.802, 0.9716, 0.0393], ["O", 0.623, 0.3022, 0.3337], ["Tm", 0.9114, 0.5377, 0.5514], ["O", 0.0637, 0.6761, 0.5536], ["O", 0.9382, 0.1522, 0.7261], ["O", 0.8336, 0.3774, 0.2757], ["Tm", 0.1499, 0.31, 0.3951], ["O", 0.5596, 0.4417, 0.8022], ["O", 0.491, 0.5236, 0.3687], ["Tm", 0.4162, 0.866, 0.5471], ["O", 0.5953, 0.3198, 0.0711], ["O", 0.2186, 0.9959, 0.1443], ["O", 0.9439, 0.8919, 0.9092], ["O", 0.95, 0.923, 0.1573], ["O", 0.7781, 0.6955, 0.6322], ["O", 0.3736, 0.2851, 0.3771], ["Ta", 0.32, 0.0605, 0.795], ["O", 0.6472, 0.0097, 0.566], ["O", 0.4158, 0.0306, 0.6551], ["Tm", 0.9772, 0.4786, 0.1839], ["O", 0.4051, 0.565, 0.6128], ["O", 0.6899, 0.8607, 0.9224], ["Tm", 0.1786, 0.2839, 0.0293], ["O", 0.8549, 0.6025, 0.3683], ["O", 0.357, 0.2374, 0.1231], ["Tm", 0.0426, 0.0871, 0.2074], ["O", 0.0383, 0.9507, 0.5806]]}, "structure_after_r2scan": {"lattice_angstrom": [[10.975, 0.128, 0.212], [0.128, 10.688, 0.421], [0.212, 0.421, 11.076]], "sites_fractional": [["Ta", 0.7678, 0.1952, 0.25], ["O", 0.6847, 0.0313, 0.2416], ["O", 0.2344, 0.7419, 0.099], ["Tm", 0.5346, 0.1729, 0.5012], ["Tm", 0.3617, 0.8992, 0.0411], ["Tm", 0.6317, 0.0235, 0.7814], ["Tm", 0.3784, 0.3915, 0.7471], ["Tm", 0.7394, 0.4299, 0.025], ["O", 0.9241, 0.415, 0.0251], ["O", 0.5762, 0.8079, 0.4347], ["O", 0.463, 0.0158, 0.3879], ["Tm", 0.0718, 0.3055, 0.6783], ["O", 0.4891, 0.3501, 0.5827], ["O", 0.2467, 0.3481, 0.5884], ["O", 0.4833, 0.0172, 0.1422], ["Tm", 0.4876, 0.3793, 0.2217], ["Tm", 0.8377, 0.7743, 0.8342], ["O", 0.1838, 0.12, 0.6952], ["Ta", 0.1257, 0.8823, 0.4634], ["Tm", 0.0436, 0.5101, 0.8947], ["O", 0.821, 0.7758, 0.4547], ["O", 0.0511, 0.8607, 0.3194], ["O", 0.2876, 0.8109, 0.4064], ["O", 0.0617, 0.1215, 0.0182], ["Tm", 0.5889, 0.682, 0.0895], ["Ta", 0.7082, 0.847, 0.5614], ["O", 0.4597, 0.7912, 0.2045], ["O", 0.7425, 0.4546, 0.5664], ["Tm", 0.3041, 0.5945, 0.9963], ["Ta", 0.6622, 0.3648, 0.708], ["Ta", 0.5668, 0.9064, 0.2791], ["O", 0.4585, 0.0165, 0.8951], ["O", 0.699, 0.8044, 0.1933], ["O", 0.2238, 0.8581, 0.6313], ["Tm", 0.3377, 0.1051, 0.2559], ["Tm", 0.1753, 0.6568, 0.6738], ["O", 0.5353, 0.2747, 0.8159], ["Tm", 0.9143, 0.201, 0.9179], ["O", 0.5549, 0.8353, 0.6678], ["O", 0.995, 0.2763, 0.5087], ["Tm", 0.3101, 0.6717, 0.2731], ["O", 0.7934, 0.9293, 0.6902], ["O", 0.7108, 0.6141, 0.9373], ["O", 0.4176, 0.552, 0.1397], ["O", 0.157, 0.4696, 0.0529], ["Tm", 0.7163, 0.4666, 0.3641], ["Tm", 0.5805, 0.6817, 0.8017], ["O", 0.9776, 0.6617, 0.1156], ["O", 0.7761, 0.3655, 0.8284], ["O", 0.6868, 0.1991, 0.6436], ["O", 0.2263, 0.9411, 0.8793], ["O", 0.8848, 0.1188, 0.3509], ["Tm", 0.0618, 0.8263, 0.0223], ["O", 0.2398, 0.492, 0.3619], ["Tm", 0.8663, 0.1202, 0.5561], ["Tm", 0.8913, 0.7565, 0.2681], ["O", 0.7033, 0.1117, 0.9259], ["O", 0.2541, 0.5314, 0.8233], ["O", 0.0743, 0.3202, 0.8668], ["O", 0.1109, 0.266, 0.2261], ["O", 0.0454, 0.7241, 0.8391], ["O", 0.848, 0.1531, 0.1062], ["O", 0.6565, 0.5184, 0.181], ["O", 0.4513, 0.724, 0.9437], ["O", 0.0245, 0.5133, 0.6885], ["Tm", 0.5181, 0.1804, 0.9952], ["O", 0.1818, 0.0613, 0.392], ["Tm", 0.0572, 0.9719, 0.7464], ["Ta", 0.3663, 0.4502, 0.4785], ["O", 0.3129, 0.2221, 0.8688], ["Tm", 0.7696, 0.9653, 0.0508], ["O", 0.6387, 0.2758, 0.3574], ["Tm", 0.8983, 0.5961, 0.5531], ["O", 0.0615, 0.718, 0.5269], ["O", 0.9458, 0.1467, 0.7341], ["O", 0.8347, 0.3594, 0.2436], ["Tm", 0.1614, 0.2639, 0.4107], ["O", 0.5463, 0.5024, 0.7526], ["O", 0.4968, 0.5121, 0.375], ["Tm", 0.4077, 0.8802, 0.5412], ["O", 0.6266, 0.2812, 0.1125], ["O", 0.2306, 0.0071, 0.143], ["O", 0.9256, 0.9312, 0.9055], ["O", 0.9327, 0.9123, 0.1396], ["O", 0.7614, 0.6931, 0.6783], ["O", 0.3775, 0.272, 0.38], ["Ta", 0.3175, 0.0711, 0.7896], ["O", 0.6857, 0.0175, 0.5031], ["O", 0.4314, 0.0562, 0.651], ["Tm", 0.0011, 0.4635, 0.1919], ["O", 0.3432, 0.58, 0.5834], ["O", 0.6776, 0.8562, 0.9158], ["Tm", 0.1866, 0.2655, 0.0295], ["O", 0.895, 0.5604, 0.3563], ["O", 0.3734, 0.2609, 0.1153], ["Tm", 0.0381, 0.0618, 0.209], ["O", 0.0081, 0.9722, 0.5605]]}, "run_times": ["r²SCAN and HSE06 on the channel's crystal in our DFT code (8 atoms): 8 s on 16 vCPUs (Intel Xeon).", "melt, quench and vibrations of the glass with PET-MAD, 6 runs (97 atoms): 732 to 1,465 s each on 4 vCPUs (AMD EPYC, Intel Xeon).", "r²SCAN relaxation of the glass in our DFT code, 6 runs (97 atoms): 130 to 481 s each on 16 vCPUs (AMD EPYC, Intel Xeon).", "levels of the glass in our DFT code, once with HSE06 and twice with dielectric-dependent PBE0, 6 runs (97 atoms): 181 to 296 s each on 16 vCPUs (AMD EPYC).", "melt and quench of the insulator on the channel with PET-MAD, 10 runs (272 atoms): 606 to 1,728 s each on 16 vCPUs (AMD EPYC, Intel Xeon).", "r²SCAN relaxation of the stack in our DFT code, 10 runs (368 atoms): 291 to 757 s each on 16 vCPUs (Intel Xeon)."]}